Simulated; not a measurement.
{"material": "Mo₂N on 3C-SiC(110)", "family": "contacts to silicon carbide", "design": {"semiconductor": "3C-SiC", "face": "(110)", "contact": "Mo2N"}, "name": "Mo₂N on 3C-SiC(110)", "semiconductor": "3C-SiC", "semiconductor_face": "(110)", "contact": "Mo2N", "contact_structure": "relaxed from COD 1541975", "contact_space_group": "I4_1/amd", "spin": "none, so any magnetic order is left out", "terminating_element": null, "segregated_element": null, "method": "Periodic cells of alternating semiconductor and contact, each with two interfaces and its own orientation of the contact, which takes the strain. The learned potential PET-MAD chose each cell's endings and arrangement. Our DFT code then relaxed all but the semiconductor's middle in r²SCAN (PAW, 480 eV). A barrier joins r²SCAN's Fermi level to the bulk's HSE06 band edges through the electrostatic potential in that middle, with spin–orbit coupling in the valence edge. It and the interface energy are means of the cell's two interfaces. The interface energy is against the bulk semiconductor and the strained contact, whose strain energy is the learned potential's, at the chemical potentials given, which are in the middle of any range that is left free, and against the pure element for any added atoms. That with no reservoir has each cell at the potentials that favour it least, of those that the two crystals allow. A relaxation has settled once its forces are under 0.12 eV/Å and the next step promises under 0.03 eV, or once they are under 0.35 eV/Å and two steps have gained under 0.03 eV.", "check_against_measurements": {"summary": "This method failed its comparison with measurements on such contacts. Against 8 published barriers of cleanly laid or reacted contacts on bare 6H-SiC, it was 0.39 eV off (root mean square), and 0.18 eV too high on average. Seven more, on oxygen-covered 3C-SiC, were 0.71 eV too low. Over all 15, the difference between two contacts was 0.51 eV off, which is worse than the 0.41 eV of predicting none, and had the right sign in only 12 of 23 pairs that differ by 0.2 eV or more. Most compounds, and interface energies, are unchecked. The calculated gaps are 0.11 to 0.14 eV under the measured ones in Hara's thesis (Kyoto University). So these values are this method's, and aren't known to be a real contact's.", "properties": {}}, "notes": ["with one cell, the barrier is that of the arrangement found, and another search could give a different one", "every interface is clean and at 0 K; the search lets the outer 3 to 4 Å of each crystal mix, which for a reactive metal can take up most or all of the contact, as that may be only 11 Å thick", "the search is short and can miss the lowest arrangement, and the barriers have no image lowering or band bending", "the k-mesh is shifted to leave out the zone's centre, so states at a band's very edge aren't sampled; a negative barrier means that the Fermi level lies in the band, and its size is rough", "VASP supplied the band edges' small steps from the k-mesh to the true extrema, and the spin–orbit shift"], "caution": "Some of these results are doubtful; see the notes after them.", "electron_barrier_eV": 0.5, "hole_barrier_eV": 1.72, "hse06_band_gap_eV": 2.22, "interface_energy_J_per_m2": 1.96, "interface_energy_with_no_reservoir_J_per_m2": 2.03, "values_are": "means over the cells", "cells_without_a_result": 0, "barrier_standard_error_eV": 0.27, "barrier_standard_error_is": "from the 0.27 eV by which such a contact's cells usually scatter", "chemical_potentials_against_the_elements_eV": {"Si": -0.36, "C": -0.36, "Mo": -0.24, "N": -0.48}, "cells": [{"contact_face": "(001)", "contact_strains_percent": [2.3, -3.5], "area_angstrom2": 53.6, "formula": "C48Mo48N25Si48", "electron_barrier_eV": 0.5, "hole_barrier_eV": 1.72, "interface_energy_J_per_m2": 1.96, "k_mesh": [6, 4, 1], "largest_force_eV_per_angstrom": 0.105, "relaxation_settled": true, "thickest_mixed_layer_angstrom": 0.0, "contact_atoms": 73, "contact_atoms_over_3.6_angstrom_from_the_semiconductors": 54, "structure_from_the_learned_potential": {"lattice_angstrom": [[-6.157, 0.0, 0.0], [-3.079, -8.707, 0.0], [-0.092, 0.651, 35.189]], "species": ["Mo", "Mo", "Mo", "N", "N", "N", "Mo", "Mo", "Mo", "N", "N", "Mo", "Mo", "Mo", "Mo", "Mo", "Mo", "N", "N", "C", "C", "Si", "Si", "Si", "C", "C", "Si", "Si", "Si", "C", "Si", "Si", "C", "C", "C", "Si", "C", "Si", "C", "Si", "C", "Si", "C", "Si", "C", "Si", "C", "Si", "C", "Si", "C", "Si", "C", "Si", "C", "Si", "C", "Si", "C", "Si", "C", "Si", "C", "Si", "C", "Si", "C", "Si", "C", "Si", "C", "Si", "C", "Si", "C", "Si", "C", "Si", "C", "Si", "C", "Si", "C", "Si", "C", "Si", "C", "Si", "C", "Si", "C", "Si", "C", "Si", "C", "Si", "C", "Si", "C", "C", "C", "Si", "C", "C", "Si", "Si", "Si", "Si", "C", "C", "Si", "Si", "Si", "C", "C", "N", "Mo", "N", "Mo", "Mo", "Mo", "Mo", "Mo", "N", "Mo", "Mo", "Mo", "Mo", "Mo", "N", "N", "N", "Mo", "N", "N", "N", "Mo", "Mo", "Mo", "Mo", "Mo", "Mo", "Mo", "Mo", "Mo", "Mo", "Mo", "Mo", "N", "N", "N", "N", "N", "N", "Mo", "Mo", "Mo", "Mo", "Mo", "Mo", "Mo", "Mo", "Mo", "Mo", "Mo", "Mo", "N", "N", "N"], "cartesian_positions_angstrom": [[-4.61, -1.208, -12.776], [-7.694, -4.168, -12.536], [-4.6, -7.046, -12.299], [-3.108, -5.621, -12.684], [-6.15, -8.426, -12.611], [-6.159, -2.68, -12.585], [-1.509, -1.202, -12.366], [-4.633, -4.137, -12.317], [-7.658, -6.969, -12.267], [-4.614, -1.206, -10.768], [-1.516, -4.152, -10.498], [-6.073, -5.461, -10.57], [-3.127, -5.428, -10.527], [-6.067, -8.565, -10.504], [-3.144, -8.618, -10.524], [-3.014, -2.561, -10.495], [-6.239, -2.562, -10.422], [-7.716, -7.154, -10.028], [-4.592, -7.082, -10.036], [-3.077, -1.057, -8.552], [-6.17, -1.069, -8.542], [-4.618, -2.144, -8.41], [-1.553, -2.116, -8.388], [-7.697, -6.475, -8.381], [-3.077, -5.463, -8.36], [-6.154, -5.474, -8.374], [-4.614, -6.446, -8.339], [-6.158, -0.022, -6.967], [-3.08, -0.018, -6.967], [-7.698, -7.663, -6.942], [-6.157, -4.329, -6.948], [-3.076, -4.332, -6.933], [-4.614, -3.249, -6.911], [-1.541, -3.253, -6.911], [-4.617, -7.665, -6.932], [-7.695, -6.535, -5.39], [-6.157, -1.087, -5.401], [-4.618, -6.533, -5.383], [-3.078, -1.086, -5.402], [-4.618, -2.169, -5.375], [-6.157, -5.437, -5.395], [-1.539, -2.17, -5.375], [-3.077, -5.441, -5.387], [-6.157, -4.354, -3.848], [-7.696, -7.619, -3.848], [-3.079, -4.354, -3.848], [-4.618, -7.619, -3.848], [-3.079, 0.0, -3.848], [-4.618, -3.265, -3.848], [0.0, 0.0, -3.848], [-1.539, -3.265, -3.848], [-4.618, -2.177, -2.309], [-6.157, -5.442, -2.309], [-1.539, -2.177, -2.309], [-3.079, -5.442, -2.309], [-4.618, -6.531, -2.309], [-3.079, -1.088, -2.309], [-7.696, -6.531, -2.309], [-6.157, -1.088, -2.309], [-3.079, 0.0, -0.77], [-4.618, -3.265, -0.77], [0.0, 0.0, -0.77], [-1.539, -3.265, -0.77], [-3.079, -4.354, -0.77], [-4.618, -7.619, -0.77], [-6.157, -4.354, -0.77], [-7.696, -7.619, -0.77], [-4.618, -6.531, 0.77], [-3.079, -1.088, 0.77], [-7.696, -6.531, 0.77], [-6.157, -1.088, 0.77], [-1.539, -2.177, 0.77], [-3.079, -5.442, 0.77], [-4.618, -2.177, 0.77], [-6.157, -5.442, 0.77], [-3.079, -4.354, 2.309], [-4.618, -7.619, 2.309], [-6.157, -4.354, 2.309], [-7.696, -7.619, 2.309], [0.0, 0.0, 2.309], [-1.539, -3.265, 2.309], [-3.079, 0.0, 2.309], [-4.618, -3.265, 2.309], [-1.539, -2.177, 3.848], [-3.079, -5.442, 3.848], [-4.618, -2.177, 3.848], [-6.157, -5.442, 3.848], [-7.696, -6.531, 3.848], [-6.157, -1.088, 3.848], [-4.618, -6.531, 3.848], [-3.079, -1.088, 3.848], [0.002, 0.006, 5.375], [-1.541, -3.262, 5.397], [-3.079, 0.006, 5.374], [-4.617, -3.265, 5.39], [-6.158, -4.356, 5.386], [-7.694, -7.618, 5.399], [-3.079, -4.359, 5.389], [-4.619, -7.619, 5.4], [-3.077, -5.5, 6.926], [-6.152, -1.079, 6.909], [-4.606, -2.16, 6.935], [-3.081, -1.071, 6.912], [-6.158, -5.483, 6.937], [-1.545, -2.15, 6.946], [-7.695, -6.555, 6.966], [-4.62, -6.553, 6.966], [-6.154, -4.27, 8.349], [-4.608, -3.296, 8.37], [-1.529, -3.279, 8.385], [-6.172, -8.636, 8.39], [-3.054, -4.351, 8.411], [-3.084, -8.67, 8.399], [-4.629, -7.588, 8.543], [-7.706, -7.591, 8.548], [-6.131, -4.906, 10.041], [-1.615, -0.422, 10.382], [-3.083, -1.963, 10.499], [-7.72, -6.298, 10.47], [-4.511, -3.426, 10.512], [-4.563, -0.398, 10.511], [-1.633, -3.424, 10.55], [-4.627, -6.41, 10.546], [-3.088, -7.752, 10.745], [-6.217, -4.879, 12.266], [-6.168, -1.987, 12.263], [-6.141, -7.74, 12.283], [-3.105, -4.867, 12.33], [-3.15, -2.012, 12.54], [-1.582, -0.555, 12.531], [-7.722, -6.318, 12.554], [-4.702, -3.482, 12.657], [-3.131, -7.779, 12.751], [-6.201, -7.784, 14.403], [-3.122, -4.888, 14.443], [-6.205, -2.001, 14.393], [-4.619, -6.374, 14.59], [-1.586, -3.426, 14.574], [-4.667, -0.538, 14.562], [-1.595, -0.549, 14.636], [-7.773, -6.372, 14.658], [-4.672, -3.455, 14.702], [-3.119, -7.792, 16.389], [-6.194, -4.88, 16.423], [-3.137, -2.009, 16.398], [-6.234, -2.014, 16.488], [-6.241, -7.818, 16.49], [-3.165, -4.911, 16.538], [-1.614, -3.466, 16.668], [-4.698, -0.568, 16.663], [-4.698, -6.382, 16.673], [-3.15, -2.002, 18.486], [-3.153, -7.816, 18.482], [-6.238, -4.91, 18.511], [-1.603, -0.562, 18.66], [-7.763, -6.37, 18.662], [-4.666, -3.471, 18.631], [-1.643, -3.494, 18.761], [-4.7, -0.563, 18.758], [-4.703, -6.368, 18.745], [-6.221, -2.013, 20.502], [-6.252, -7.834, 20.492], [-3.156, -4.914, 20.458], [-6.295, -4.916, 20.608], [-3.195, -2.009, 20.584], [-3.131, -7.848, 20.582], [-7.801, -6.384, 20.768], [-4.724, -3.498, 20.723], [-1.629, -0.571, 20.725]]}, "structure_relaxed_in_r2scan": {"lattice_angstrom": [[-6.157, 0.0, 0.0], [-3.079, -8.707, 0.0], [-0.091, 0.876, 35.18]], "species": ["Mo", "Mo", "Mo", "N", "N", "N", "Mo", "Mo", "Mo", "N", "N", "Mo", "Mo", "Mo", "Mo", "Mo", "Mo", "N", "N", "C", "C", "Si", "Si", "Si", "C", "C", "Si", "Si", "Si", "C", "Si", "Si", "C", "C", "C", "Si", "C", "Si", "C", "Si", "C", "Si", "C", "Si", "C", "Si", "C", "Si", "C", "Si", "C", "Si", "C", "Si", "C", "Si", "C", "Si", "C", "Si", "C", "Si", "C", "Si", "C", "Si", "C", "Si", "C", "Si", "C", "Si", "C", "Si", "C", "Si", "C", "Si", "C", "Si", "C", "Si", "C", "Si", "C", "Si", "C", "Si", "C", "Si", "C", "Si", "C", "Si", "C", "Si", "C", "Si", "C", "C", "C", "Si", "C", "C", "Si", "Si", "Si", "Si", "C", "C", "Si", "Si", "Si", "C", "C", "N", "Mo", "N", "Mo", "Mo", "Mo", "Mo", "Mo", "N", "Mo", "Mo", "Mo", "Mo", "Mo", "N", "N", "N", "Mo", "N", "N", "N", "Mo", "Mo", "Mo", "Mo", "Mo", "Mo", "Mo", "Mo", "Mo", "Mo", "Mo", "Mo", "N", "N", "N", "N", "N", "N", "Mo", "Mo", "Mo", "Mo", "Mo", "Mo", "Mo", "Mo", "Mo", "Mo", "Mo", "Mo", "N", "N", "N"], "cartesian_positions_angstrom": [[-4.652, -1.218, -12.853], [-7.693, -4.199, -12.677], [-4.66, -7.015, -12.508], [-3.111, -5.615, -12.729], [-6.175, -8.496, -12.674], [-6.167, -2.67, -12.568], [-1.454, -1.163, -12.363], [-4.678, -4.141, -12.401], [-7.679, -7.036, -12.325], [-4.617, -1.22, -10.853], [-1.526, -4.159, -10.627], [-6.07, -5.508, -10.591], [-3.218, -5.395, -10.55], [-6.11, -8.446, -10.582], [-3.134, -8.568, -10.594], [-3.031, -2.54, -10.486], [-6.241, -2.58, -10.4], [-7.726, -7.09, -10.037], [-4.575, -7.195, -9.868], [-3.068, -1.037, -8.579], [-6.15, -1.074, -8.578], [-4.594, -2.123, -8.398], [-1.548, -2.114, -8.39], [-7.714, -6.448, -8.381], [-3.095, -5.448, -8.365], [-6.158, -5.465, -8.385], [-4.614, -6.457, -8.295], [-6.159, -0.025, -6.966], [-3.082, -0.011, -6.965], [-7.704, -7.657, -6.954], [-6.161, -4.322, -6.954], [-3.079, -4.325, -6.931], [-4.615, -3.241, -6.912], [-1.544, -3.242, -6.906], [-4.618, -7.67, -6.903], [-7.694, -6.534, -5.398], [-6.155, -1.09, -5.396], [-4.617, -6.538, -5.382], [-3.084, -1.088, -5.398], [-4.619, -2.169, -5.374], [-6.152, -5.435, -5.4], [-1.541, -2.167, -5.373], [-3.078, -5.441, -5.387], [-6.157, -4.354, -3.848], [-7.696, -7.619, -3.848], [-3.079, -4.354, -3.848], [-4.618, -7.619, -3.848], [-3.079, 0.0, -3.848], [-4.618, -3.265, -3.848], [0.0, 0.0, -3.848], [-1.539, -3.265, -3.848], [-4.618, -2.177, -2.309], [-6.157, -5.442, -2.309], [-1.539, -2.177, -2.309], [-3.079, -5.442, -2.309], [-4.618, -6.531, -2.309], [-3.079, -1.088, -2.309], [-7.696, -6.531, -2.309], [-6.157, -1.088, -2.309], [-3.079, 0.0, -0.77], [-4.618, -3.265, -0.77], [0.0, 0.0, -0.77], [-1.539, -3.265, -0.77], [-3.079, -4.354, -0.77], [-4.618, -7.619, -0.77], [-6.157, -4.354, -0.77], [-7.696, -7.619, -0.77], [-4.618, -6.531, 0.77], [-3.079, -1.088, 0.77], [-7.696, -6.531, 0.77], [-6.157, -1.088, 0.77], [-1.539, -2.177, 0.77], [-3.079, -5.442, 0.77], [-4.618, -2.177, 0.77], [-6.157, -5.442, 0.77], [-3.079, -4.354, 2.309], [-4.618, -7.619, 2.309], [-6.157, -4.354, 2.309], [-7.696, -7.619, 2.309], [0.0, 0.0, 2.309], [-1.539, -3.265, 2.309], [-3.079, 0.0, 2.309], [-4.618, -3.265, 2.309], [-1.539, -2.177, 3.848], [-3.079, -5.442, 3.848], [-4.618, -2.177, 3.848], [-6.157, -5.442, 3.848], [-7.696, -6.531, 3.848], [-6.157, -1.088, 3.848], [-4.618, -6.531, 3.848], [-3.079, -1.088, 3.848], [0.001, 0.006, 5.378], [-1.54, -3.257, 5.399], [-3.079, 0.012, 5.372], [-4.619, -3.26, 5.39], [-6.158, -4.358, 5.393], [-7.696, -7.618, 5.392], [-3.08, -4.356, 5.394], [-4.617, -7.619, 5.397], [-3.081, -5.492, 6.917], [-6.151, -1.077, 6.916], [-4.601, -2.162, 6.937], [-3.085, -1.059, 6.912], [-6.16, -5.482, 6.948], [-1.551, -2.148, 6.951], [-7.705, -6.546, 6.96], [-4.618, -6.552, 6.967], [-6.153, -4.27, 8.356], [-4.589, -3.315, 8.358], [-1.538, -3.284, 8.378], [-6.186, -8.617, 8.385], [-3.044, -4.386, 8.439], [-3.076, -8.662, 8.398], [-4.631, -7.581, 8.562], [-7.714, -7.549, 8.571], [-6.143, -4.874, 10.061], [-1.64, -0.344, 10.374], [-3.095, -1.878, 10.534], [-7.78, -6.206, 10.472], [-4.55, -3.268, 10.472], [-4.643, -0.323, 10.486], [-1.633, -3.298, 10.533], [-4.638, -6.315, 10.57], [-3.11, -7.648, 10.78], [-6.236, -4.8, 12.268], [-6.223, -1.904, 12.224], [-6.167, -7.643, 12.317], [-3.173, -4.746, 12.344], [-3.133, -1.888, 12.608], [-1.569, -0.434, 12.516], [-7.735, -6.21, 12.599], [-4.725, -3.336, 12.631], [-3.151, -7.652, 12.764], [-6.22, -7.626, 14.474], [-3.158, -4.761, 14.482], [-6.241, -1.908, 14.36], [-4.617, -6.263, 14.301], [-1.666, -3.266, 14.451], [-4.717, -0.431, 14.507], [-1.634, -0.426, 14.643], [-7.826, -6.252, 14.706], [-4.659, -3.282, 14.69], [-3.155, -7.644, 16.373], [-6.194, -4.767, 16.622], [-3.172, -1.87, 16.368], [-6.211, -1.884, 16.475], [-6.308, -7.658, 16.595], [-3.17, -4.746, 16.631], [-1.608, -3.307, 16.588], [-4.72, -0.423, 16.633], [-4.71, -6.22, 16.384], [-3.19, -1.836, 18.469], [-3.22, -7.677, 18.483], [-6.266, -4.752, 18.716], [-1.688, -0.388, 18.623], [-7.835, -6.221, 18.508], [-4.664, -3.313, 18.468], [-1.64, -3.318, 18.69], [-4.735, -0.394, 18.74], [-4.782, -6.185, 18.471], [-6.275, -1.869, 20.466], [-6.306, -7.672, 20.404], [-3.154, -4.704, 20.378], [-6.326, -4.696, 20.816], [-3.145, -1.817, 20.586], [-3.114, -7.652, 20.62], [-7.786, -6.176, 20.667], [-4.729, -3.323, 20.587], [-1.633, -0.346, 20.707]]}}], "notes_on_the_results": {"notes": ["the search could add or remove atoms at the chemical potentials given, as if from a reservoir, and the interface energy includes what that gained; had the two crystals been their only source, with pure elements left over, the same cells would give 2.03 J/m², or less if those elements reacted in turn", "the learned potential has this contact's own cell up to 4% from r²SCAN's, so its choice of cells, and the strain energy that the interface energy rests on, are less sure"]}, "run_times": ["structure search with the learned potential PET-MAD, 2 runs (169 to 178 atoms): 897 to 1,086 s each on 16 vCPUs (AMD EPYC).", "r²SCAN relaxation in our DFT code (169 atoms): 352 s on 16 vCPUs (AMD EPYC).", "r²SCAN single point in our DFT code (169 atoms): 629 s on 16 vCPUs (AMD EPYC)."]}